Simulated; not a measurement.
{"film": "amorphous In–Zn oxide (In:Zn = 1:1)", "defect": "one H in an oxygen vacancy", "method": "Plane-wave PAW DFT in VASP 6.6.1, with the potentials In_d, Ga_d_GW, Zn, O and H, at 450 eV, in a periodic amorphous cell of about 72 metal atoms, made self-consistent at the one k-point (¼, ¼, ¼). Each run begins with a rough one in PBEsol, which in a charged cell gives a BRMIX warning, as it starts from neutral atoms. Every run is a single point at a structure that r²SCAN relaxed in our DFT code, in a cell that a learned potential had quenched. A defect's structure is a minimum from a search about one site. It needn't be the lowest there, nor its charge the stable one. The cell has one defect for about 100 O, and a uniform background cancels any charge. Its O are matched to the perfect film's by the least movement, which also names any vacant site, and a distance from the defect is from the nearest of that site and its H. r²SCAN and LAK are meta-GGAs, and HSE06 is a screened hybrid. A quadrupole coupling, as NMR sees it, is C_Q = eQV_zz/h, where V_zz is the largest principal value in size of the electric field gradient at the nucleus, with the atoms at rest and no spin. η is that tensor's asymmetry, from 0 to 1, and near 1 the sign of C_Q means little. Q is 2.85783 for ²H, −25.58 for ¹⁷O, 772 for ¹¹⁵In, 107 for ⁷¹Ga and 122 for ⁶⁷Zn, in mb (Pyykkö, Mol. Phys. 116, 1328, 2018), the last good to 8%. The cores are frozen, so their polarisation is left out. The atoms described are any H, any hydroxyl's O, the nearest metal to any H on metal and, where electrons are trapped, the nearby metal or pair of metals whose spheres gain most s electrons in r²SCAN. Beside an H, those must also match the metals that hold the electrons in our DFT code. If that leaves no O or no metal, the most changed one is added, which is that within 4 Å whose 1s level the defect moves most, up or down. In, Ga and Zn count as bonded to O within 2.65, 2.35 and 2.5 Å, and to H within 2.45, 2.2 and 2.25, and H to O within 1.3.", "film's_making": "The film is modelled by 7 cubic, periodic and stoichiometric cells of 162 atoms, with no surface and no hydrogen of their own. A learned potential cooled each from a melt, at 10 K/ps from 1,900 to 700 K, at no pressure. 5 more of this film's cells were dropped for beginning to crystallise. r²SCAN relaxed the cells to zero pressure, though a cube keeps a shear stress of about 1 GPa, and aged them: it put a vacancy (neutral, and +2) or a proton at each O, or a hydride beside each metal atom, relaxed, undid that and relaxed again, and kept any form that was over 0.04 eV lower with no O–O or metal–metal bond. A wider search can still find lower ones. A sputtered or ALD film isn't made so, and its structure may differ.", "known_errors": "Against PySCF's r²SCAN with all electrons in 11 small molecules, the gradients at In, Ga and Zn were on average 10 to 12% too small with the usual potentials, and 2 to 4% with semicore ones, which free the next s and p shells. With either they were about 4% too small at O, and 3% too large at H. In four cells of amorphous InGaZnO₄, semicore potentials raised In's by 10%, Ga's by 9% and Zn's by 4%. No value here is corrected for that. In five defects' cells with the usual potentials, a cutoff of 600 eV or four k-points moved an element's in r²SCAN by under 1% on average. No larger cell was tried, and no second code has repeated a film.", "lab_check": "Against seven measured couplings of Zn, Ga and O in crystalline oxides and hydroxides, r²SCAN's median miss was 20%, which misses our bar of 15%, LAK's 20% and HSE06's 18%. r²SCAN's were 20 to 26% too small at three Ga, 43% at the one Zn, and up to 17% too large at three O. With semicore potentials, which we tried afterwards, its median miss was 18%. We found none at In or H, or in a film.", "series": "Quadrupole couplings: single H atoms in oxygen vacancies in amorphous In–Zn oxide (In:Zn = 1:1)", "cell": {"name": "cell 1, site 74", "atoms_with_no_defect": "In36 Zn36 O90", "side_Å": 12.82, "film's_density_g/cm³": 6.32}, "charge": "+1", "hydrogen_is": "H on metal", "metals_about_the_vacant_site_in_the_perfect_film": "In2Zn", "atoms_within_4_Å_of_the_defect_or_described_below,_by_their_numbers_in_this_cell,_xyz_in_Å": "the vacant site: -0.17 -0.05 -0.23; H 161: 0.00 0.00 0.00; In 10: -0.10 0.82 1.59; Zn 61: -1.80 0.51 -1.41; In 20: 1.25 -0.44 -1.87; O 91: -0.38 0.39 -2.88; O 90: -2.77 -1.06 -1.00; O 148: -0.15 -2.21 -2.20; O 74: -1.26 2.54 -1.25; O 122: 2.11 -2.01 -0.65; O 143: -2.36 0.75 1.70; O 81: 2.43 1.18 -1.44; O 139: -0.12 -2.67 1.54; O 142: 2.02 1.67 1.69; In 30: 0.24 -3.16 -0.37; O 106: -0.53 2.90 1.67; O 115: 0.63 -0.15 3.38; Zn 36: 3.29 1.27 0.28; Zn 48: 0.93 -2.03 3.03; Zn 44: -2.53 2.72 1.24; In 26: -3.91 -1.01 0.71; Zn 40: 3.33 -2.01 0.88", "nuclei": [{"nucleus": "²H of atom 161", "is": "an H on metal", "neighbours_(and_how_many_O_each_metal_has)": "In at 1.79 Å (4 O), In at 2.29 Å (5 O); nearest O at 2.93 and 2.99 Å", "C_Q_MHz": {"r²SCAN": 0.058, "LAK": 0.06, "HSE06": 0.059}, "η": {"r²SCAN": 0.12, "LAK": 0.13, "HSE06": 0.14}}, {"nucleus": "¹⁷O of atom 91", "is": "the most changed O within 4 Å", "neighbours_(and_how_many_O_each_metal_has)": "Zn at 1.97 Å (4 O), Zn at 2.04 Å (4 O), In at 2.09 Å (5 O), In at 2.18 Å (6 O)", "from_the_defect_Å": 2.69, "in_the_perfect_film": "Zn at 1.94 Å (4 O), Zn at 2.07 Å (4 O), In at 2.12 Å (6 O), In at 2.14 Å (6 O)", "moved_from_there_Å": 0.12, "in_the_perfect_film_in_r²SCAN": {"C_Q_MHz": 2.8, "η": 0.42}, "C_Q_MHz": {"r²SCAN": 3.76, "LAK": 3.57, "HSE06": 3.95}, "η": {"r²SCAN": 0.25, "LAK": 0.2, "HSE06": 0.3}}, {"nucleus": "¹¹⁵In of atom 10", "is": "the nearest metal to an H on metal", "neighbours": "O at 2.13, 2.16, 2.27 and 2.28 Å; H at 1.79 Å; nearest metal Zn at 3.11 Å", "from_the_defect_Å": 1.79, "in_the_perfect_film": "O at 2.02, 2.15, 2.18, 2.24 and 2.30 Å; nearest metal Zn at 3.10 Å", "moved_from_there_Å": 0.05, "in_the_perfect_film_in_r²SCAN": {"C_Q_MHz": -180, "η": 0.63}, "C_Q_MHz": {"r²SCAN": -193, "LAK": -190, "HSE06": -198}, "η": {"r²SCAN": 0.75, "LAK": 0.74, "HSE06": 0.78}}], "other_atoms_within_4_Å": {"columns": "the atom (and its neighbours), its distance from the defect in Å, C_Q in MHz in the perfect film in r²SCAN, the same here in r²SCAN, LAK and HSE06, and η here in r²SCAN", "rows": ["Zn 61 (4 O) 2.09 38.3 -23.5 -23.8 -24.5 0.61", "In 20 (5 O and 1 H, was 6 O) 2.20 -69 241 240 257 0.07", "O 90 (In2Zn) 2.89 -5.81 5.99 5.52 6.29 0.54", "O 148 (In3Zn) 2.93 2.38 1.60 1.57 1.61 0.63", "O 74 (In2Zn) 2.98 -3.46 -4.62 -4.34 -4.80 0.94", "O 122 (In3Zn) 2.99 2.07 1.96 1.80 2.12 0.07", "O 143 (In3Zn, was In2Zn) 3.01 1.55 1.41 1.38 1.47 0.35", "O 81 (InZn2) 3.06 3.89 4.70 4.22 4.97 0.27", "O 139 (InZn2) 3.09 4.29 4.26 3.90 4.49 0.52", "O 142 (In2Zn2) 3.12 1.22 1.22 1.15 1.22 0.82", "In 30 (5 O) 3.14 -293 -236 -234 -250 0.59", "O 106 (In3Zn2, was In2Zn2) 3.39 -1.41 1.28 1.25 1.42 0.99", "O 115 (In3Zn) 3.45 -2.39 -2.49 -2.44 -2.61 0.59", "Zn 36 (4 O) 3.54 18.5 18.4 18.7 18.7 0.23", "Zn 48 (4 O) 3.76 10.0 8.9 9.0 8.9 0.93", "Zn 44 (4 O) 3.92 29.6 28.1 28.7 28.4 0.69", "In 26 (5 O, was 4 O) 3.97 -305 -294 -291 -313 0.59", "Zn 40 (4 O) 3.98 10.8 10.5 10.9 10.9 0.83"]}, "run_times": ["r²SCAN ground state, with core levels and field gradients, in VASP, 2 runs (162 atoms): 546 to 908 s each on 16 vCPUs (Intel Xeon).", "LAK ground state, with core levels and field gradients, in VASP (162 atoms): 733 s on 16 vCPUs (Intel Xeon).", "HSE06 ground state, with core levels and field gradients, in VASP (162 atoms): 1,899 s on 16 vCPUs (AMD EPYC)."]}